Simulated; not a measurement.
{"material": "amorphous SiO₂/largely crystalline HfO₂ with an oxide layer of 50% Nb and 50% Ta", "family": "dipole layers between amorphous silica and largely crystalline hafnia", "design": {"dopant": "Nb", "codopant": "Ta", "share": 50}, "added_cations_1e14_per_cm2": {"Nb": 3.63, "Ta": 3.63}, "method": "Learned potentials made this structure. NEP89 quenched the two films, and PET-MAD relaxed them, and then, with every mass set to 25 u, melted the middle of the stack at 5000 K, held it at 3200 K for 4.5 ps, cooled it to 1400 K in 9 ps and then to 100 K, and relaxed it. r²SCAN at 500 eV (PAW, Γ point, dipole correction) then relaxed it for up to 12 steps, towards 0.12 eV/Å. Atoms tagged 0 stayed where the potentials put them, and those tagged 2 moved as one body. The undoped stacks' and crystalline oxides' values were calculated beforehand in the DFT code, with the same PAW files. A threshold shift is the vacuum step of a blank, which is the same stack with a layer of HfO₂, less this stack's.", "check_against_measurements": "This method missed its check: for six elements, differences between mean shifts were 0.32 V off, where 0.25 was allowed and predicting no change gives 0.44. That supports a large change's direction, and not its size. The other quantities are unchecked. No measured shift was compared for Nb.", "limits": "There is no silicon channel, gate metal or fixed charge, and the layer was put at the interface by hand. The potentials have no explicit long-range electrostatics. PET-MAD's energies favour large dipoles more than r²SCAN's do, so it probably exaggerates differences between layers. The slab's free faces can set its gap. The melt's height is fixed by an assumed volume for each oxide, which the added thickness mostly repeats.", "note": "This is one small glass. Its step scatters from glass to glass by 0.6 to 1.2 V, depending on the layer, so only the mean of many is a prediction. A state's shares are as the DFT code divides it among the atoms, and another division would give other shares.", "zero_of_the_shifts": "The blank only adds HfO₂ to HfO₂, which should shift nothing, yet its vacuum step lies 0.26 ± 0.05 V from that of the stack with no layer, for an unknown cause. So the zero of these shifts is unsure by about that much, and those from the blank were mostly more negative than the measured ones. This layer's mean shift is negative from the blank and positive from the stack with no layer, so the calculation doesn't show which way it moves a threshold.", "threshold_shift_of_all_cells_V": {"mean": -0.201, "standard_error": 0.067, "cells": 128, "mean_from_the_stack_with_no_layer": 0.063}, "r2SCAN": {"vacuum_step_hafnia_less_silica_eV": -2.009, "slab_gap_eV": 3.353, "highest_filled_state_shares": {"O": 0.96, "Si": 0.01, "Hf": 0.01, "Ta": 0.02, "Nb": 0.0}, "lowest_empty_state_shares": {"O": 0.32, "Si": 0.0, "Hf": 0.06, "Ta": 0.04, "Nb": 0.58}, "threshold_shift_V": 1.124, "largest_force_left_eV_per_angstrom": 0.72, "dopants": {"Nb": {"effective_coordination_number": 4.88, "oxygen_bond_angstrom": 1.925, "share_of_its_oxygens_on_Si": 0.05, "share_of_its_oxygens_on_Hf": 0.79}, "Ta": {"effective_coordination_number": 4.76, "oxygen_bond_angstrom": 1.922, "share_of_its_oxygens_on_Si": 0.22, "share_of_its_oxygens_on_Hf": 0.5}}, "Si_O_Si_bridges": 45, "oxygens_on_one_Si": 6, "O_O_bonds": 0}, "structure_from_the_learned_potentials": {"cell_angstrom": [10.5, 10.5, 30.0], "elements": "O Si O O O O Si O O O Si O O Si O O Si Si Si O O Si O O O Si Si O Si O O O Si O O Si Si O O Si O Si O Si O O O O Si Si O O Si O O Si O O Si O O O O O O O Si O O O Si O O O Hf O O O O O Hf O O Hf O O Hf O O O Hf O O O Hf O O O Hf O Hf O O O O O O O O O O O Hf O O Hf Hf Hf O O Hf O O Hf Hf Hf Hf Hf Hf Hf O O O Hf Hf Hf O O O O O O Hf O O Ta O O Ta O Nb O Nb O O O O O Nb O O O O O O O O Ta O Ta Nb O", "tags": "0100100010110011011101001011001101001001100010000001001000010111011011111122122211121122122121122121112221121222221121222221212221111111211112121111111111111111111111111111", "positions_angstrom": [[7.891, 5.193, 6.441], [9.26, 1.819, 10.473], [6.822, 0.282, 8.171], [1.609, 0.13, 8.121], [1.716, 1.614, 10.42], [0.536, 1.276, 6.0], [8.693, 3.921, 7.105], [8.406, 7.182, 8.142], [8.595, 8.6, 12.193], [0.491, 7.145, 8.034], [8.854, 4.696, 10.231], [7.742, 1.877, 9.969], [2.058, 3.404, 5.491], [9.74, 7.282, 9.081], [9.744, 6.069, 10.197], [7.353, 9.296, 9.98], [4.563, 2.6, 8.38], [8.531, 7.8, 13.572], [3.19, 4.968, 11.631], [7.404, 5.121, 10.873], [5.439, 8.671, 7.874], [8.726, 9.421, 10.827], [3.94, 5.146, 5.352], [1.858, 6.798, 5.762], [3.578, 7.639, 10.201], [4.308, 0.776, 6.051], [5.959, 5.854, 10.89], [7.16, 6.871, 13.565], [6.03, 9.64, 9.024], [7.02, 7.79, 5.968], [4.295, 9.005, 12.576], [3.434, 0.895, 12.076], [7.302, 1.797, 8.437], [9.838, 8.685, 9.877], [4.41, 7.724, 5.606], [0.564, 7.515, 6.438], [4.663, 8.471, 11.095], [9.622, 7.086, 5.81], [4.414, 2.258, 5.302], [3.074, 2.105, 11.126], [9.273, 0.413, 11.31], [1.221, 1.483, 8.924], [6.127, 2.892, 8.477], [3.434, 6.524, 6.088], [5.33, 5.784, 9.385], [3.928, 3.719, 7.425], [5.436, 10.142, 5.694], [4.317, 1.161, 7.642], [8.194, 6.815, 6.562], [3.628, 3.622, 5.836], [8.135, 2.38, 7.153], [8.414, 8.824, 14.823], [0.884, 2.815, 6.42], [3.536, 6.479, 7.698], [10.11, 1.511, 9.13], [1.424, 10.497, 6.499], [8.848, 4.271, 8.666], [2.868, 0.084, 5.763], [5.616, 8.594, 6.257], [9.495, 3.373, 11.015], [0.703, 9.109, 6.181], [5.932, 7.453, 11.25], [2.834, 3.439, 11.99], [4.914, 9.804, 10.165], [10.112, 3.799, 6.332], [4.059, 2.47, 9.9], [3.785, 6.304, 9.26], [1.507, 2.741, 7.936], [2.844, 5.229, 10.051], [7.168, 5.8, 16.197], [3.968, 10.466, 13.272], [1.78, 7.826, 14.604], [8.962, 0.556, 16.415], [4.717, 6.029, 18.689], [10.208, 0.572, 23.168], [8.46, 9.956, 22.882], [8.316, 1.173, 18.928], [6.708, 9.634, 24.693], [8.459, 7.232, 22.689], [8.455, 1.982, 22.682], [3.375, 5.736, 17.234], [0.182, 7.993, 19.19], [6.465, 3.005, 19.988], [4.957, 8.486, 24.27], [10.324, 6.122, 21.092], [3.225, 2.858, 14.821], [1.456, 8.488, 24.274], [1.456, 4.71, 22.884], [3.394, 0.781, 21.066], [4.957, 9.957, 22.879], [8.456, 3.233, 24.268], [4.612, 1.479, 18.989], [8.458, 4.707, 22.882], [2.873, 7.657, 17.031], [8.529, 6.819, 20.566], [3.208, 1.941, 24.638], [3.212, 7.192, 24.646], [10.05, 0.903, 21.078], [6.707, 5.821, 23.173], [1.862, 10.291, 19.298], [1.107, 3.974, 18.939], [8.373, 8.749, 20.354], [4.955, 4.709, 22.883], [6.704, 7.193, 24.641], [6.706, 1.941, 24.636], [1.781, 5.838, 18.878], [6.566, 1.36, 15.918], [4.953, 7.234, 22.686], [3.207, 8.267, 20.09], [4.955, 1.983, 22.682], [10.204, 1.94, 24.641], [1.456, 9.958, 22.881], [3.207, 0.572, 23.167], [1.454, 7.236, 22.692], [5.861, 8.435, 15.742], [8.46, 2.317, 20.588], [8.458, 8.486, 24.272], [4.496, 2.506, 20.629], [3.206, 9.634, 24.694], [1.454, 1.985, 22.684], [4.956, 3.233, 24.268], [10.209, 9.632, 24.697], [10.204, 7.19, 24.65], [1.607, 7.084, 20.453], [10.206, 5.823, 23.176], [1.396, 1.274, 20.42], [1.455, 3.236, 24.27], [6.709, 0.57, 23.166], [3.206, 5.824, 23.175], [7.256, 9.944, 16.081], [9.833, 3.598, 20.042], [2.532, 3.091, 20.177], [6.866, 0.589, 21.006], [8.748, 5.151, 17.148], [4.848, 6.971, 20.388], [6.336, 2.113, 17.887], [6.706, 4.382, 24.696], [6.683, 6.154, 21.033], [3.545, 10.147, 17.103], [0.584, 1.887, 18.596], [5.614, 8.883, 19.794], [10.206, 4.381, 24.698], [3.777, 10.02, 19.052], [3.205, 4.382, 24.698], [9.833, 6.806, 13.644], [2.4, 9.131, 15.961], [0.55, 1.96, 15.845], [4.448, 5.905, 15.476], [1.089, 6.179, 14.047], [9.95, 6.721, 16.535], [7.22, 9.935, 19.557], [2.507, 3.809, 17.385], [9.729, 1.968, 17.234], [8.247, 8.938, 17.723], [6.037, 3.689, 14.08], [0.661, 9.471, 16.644], [2.878, 10.187, 14.43], [2.267, 5.909, 12.59], [1.643, 3.493, 15.554], [4.795, 5.216, 11.861], [5.187, 3.264, 16.813], [8.461, 6.078, 18.765], [6.285, 10.472, 17.906], [1.879, 5.515, 15.704], [3.224, 5.931, 21.106], [8.118, 3.174, 17.329], [10.463, 4.026, 17.169], [5.18, 2.486, 14.994], [5.186, 0.777, 13.928], [9.995, 8.28, 17.513], [6.045, 6.715, 15.109], [0.6, 4.241, 14.154]]}, "structure_after_r2SCAN": {"cell_angstrom": [10.5, 10.5, 30.0], "elements": "O Si O O O O Si O O O Si O O Si O O Si Si Si O O Si O O O Si Si O Si O O O Si O O Si Si O O Si O Si O Si O O O O Si Si O O Si O O Si O O Si O O O O O O O Si O O O Si O O O Hf O O O O O Hf O O Hf O O Hf O O O Hf O O O Hf O O O Hf O Hf O O O O O O O O O O O Hf O O Hf Hf Hf O O Hf O O Hf Hf Hf Hf Hf Hf Hf O O O Hf Hf Hf O O O O O O Hf O O Ta O O Ta O Nb O Nb O O O O O Nb O O O O O O O O Ta O Ta Nb O", "tags": "0100100010110011011101001011001101001001100010000001001000010111011011111122122211121122122121122121112221121222221121222221212221111111211112121111111111111111111111111111", "positions_angstrom": [[7.891, 5.193, 6.441], [9.258, 1.82, 10.479], [6.822, 0.282, 8.171], [1.609, 0.13, 8.121], [1.753, 1.557, 10.418], [0.536, 1.276, 6.0], [8.693, 3.921, 7.105], [8.406, 7.182, 8.142], [8.773, 8.499, 12.091], [0.491, 7.145, 8.034], [8.892, 4.688, 10.223], [7.748, 1.89, 9.965], [2.058, 3.404, 5.491], [9.74, 7.282, 9.081], [9.76, 6.078, 10.199], [7.352, 9.296, 10.005], [4.563, 2.6, 8.38], [8.979, 7.685, 13.439], [3.281, 4.861, 11.653], [7.442, 5.079, 10.857], [5.439, 8.671, 7.874], [8.765, 9.42, 10.784], [3.94, 5.146, 5.352], [1.858, 6.798, 5.762], [3.612, 7.588, 10.206], [4.308, 0.776, 6.051], [5.998, 5.79, 10.864], [7.657, 6.699, 13.571], [6.03, 9.64, 9.024], [7.02, 7.79, 5.968], [4.363, 8.943, 12.566], [3.446, 0.83, 12.155], [7.302, 1.797, 8.437], [9.854, 8.73, 9.785], [4.41, 7.724, 5.606], [0.564, 7.515, 6.438], [4.708, 8.408, 11.089], [9.622, 7.086, 5.81], [4.414, 2.258, 5.302], [3.113, 2.01, 11.14], [9.266, 0.409, 11.311], [1.221, 1.483, 8.924], [6.127, 2.892, 8.477], [3.434, 6.524, 6.088], [5.347, 5.746, 9.368], [3.928, 3.719, 7.425], [5.436, 10.142, 5.694], [4.317, 1.161, 7.642], [8.194, 6.815, 6.562], [3.628, 3.622, 5.836], [8.135, 2.38, 7.153], [8.981, 8.719, 14.678], [0.884, 2.815, 6.42], [3.536, 6.479, 7.698], [10.115, 1.514, 9.142], [1.424, 10.497, 6.499], [8.848, 4.271, 8.666], [2.868, 0.084, 5.763], [5.616, 8.594, 6.257], [9.531, 3.367, 11.011], [0.703, 9.109, 6.181], [5.969, 7.378, 11.267], [2.872, 3.344, 12.004], [4.921, 9.762, 10.175], [10.112, 3.799, 6.332], [4.089, 2.41, 9.911], [3.798, 6.258, 9.257], [1.507, 2.741, 7.936], [2.886, 5.18, 10.091], [7.951, 5.402, 16.18], [4.159, 10.407, 13.267], [2.299, 7.672, 14.754], [9.63, 0.423, 16.391], [5.57, 5.77, 18.62], [11.164, 0.187, 23.159], [9.416, 9.571, 22.872], [9.365, 0.762, 18.964], [7.664, 9.249, 24.684], [9.415, 6.847, 22.68], [9.411, 1.598, 22.673], [4.089, 5.504, 17.256], [1.062, 7.679, 19.337], [7.334, 2.616, 19.956], [5.913, 8.102, 24.261], [11.284, 5.701, 21.088], [3.802, 2.749, 14.791], [2.412, 8.103, 24.265], [2.412, 4.325, 22.875], [4.352, 0.396, 21.056], [5.913, 9.572, 22.87], [9.412, 2.848, 24.259], [5.392, 1.198, 18.929], [9.414, 4.322, 22.873], [3.528, 7.415, 17.106], [9.498, 6.383, 20.522], [4.164, 1.556, 24.628], [4.168, 6.807, 24.637], [10.989, 0.551, 21.09], [7.663, 5.436, 23.164], [2.776, 9.884, 19.317], [1.951, 3.652, 19.074], [9.195, 8.294, 20.326], [5.911, 4.324, 22.874], [7.66, 6.808, 24.632], [7.662, 1.556, 24.627], [2.629, 5.528, 18.923], [7.099, 1.026, 15.807], [5.909, 6.849, 22.677], [4.166, 7.933, 20.123], [5.911, 1.598, 22.673], [11.159, 1.555, 24.632], [2.412, 9.573, 22.872], [4.162, 0.187, 23.158], [2.41, 6.851, 22.682], [6.661, 8.121, 16.002], [9.316, 1.939, 20.591], [9.414, 8.101, 24.263], [5.384, 2.134, 20.623], [4.162, 9.249, 24.685], [2.409, 1.6, 22.675], [5.912, 2.848, 24.259], [11.165, 9.248, 24.688], [11.16, 6.806, 24.641], [2.552, 6.788, 20.487], [11.162, 5.438, 23.167], [2.32, 0.872, 20.412], [2.411, 2.851, 24.261], [7.665, 0.185, 23.157], [4.162, 5.439, 23.166], [7.999, 9.717, 16.082], [10.56, 3.328, 20.016], [3.424, 2.759, 20.239], [7.811, 0.226, 21.0], [9.654, 4.854, 16.95], [5.786, 6.626, 20.344], [7.056, 1.888, 17.761], [7.662, 3.997, 24.686], [7.654, 5.751, 20.963], [4.337, 9.855, 17.084], [1.497, 1.602, 18.694], [6.533, 8.539, 19.71], [11.162, 3.996, 24.689], [4.69, 9.676, 19.002], [4.161, 3.997, 24.688], [10.317, 6.757, 13.507], [2.972, 8.922, 16.085], [1.353, 1.664, 16.016], [5.181, 5.667, 15.519], [1.435, 6.06, 14.289], [10.795, 6.454, 16.269], [8.144, 9.589, 19.524], [3.25, 3.539, 17.414], [10.5, 1.658, 17.372], [9.076, 8.675, 17.713], [6.625, 3.445, 14.012], [1.262, 9.141, 16.91], [3.27, 10.108, 14.588], [2.446, 5.748, 12.73], [2.272, 3.319, 15.675], [4.89, 5.076, 11.836], [5.855, 2.997, 16.761], [9.652, 6.063, 18.498], [7.166, 10.269, 17.96], [2.67, 5.281, 15.697], [4.183, 5.582, 21.093], [8.889, 2.908, 17.364], [11.267, 3.697, 17.337], [5.742, 2.255, 14.906], [5.494, 0.68, 13.727], [10.716, 7.771, 17.684], [6.782, 6.457, 15.229], [0.796, 4.184, 14.664]]}, "run_times": ["melt and quench of 2 cells with the learned potential PET-MAD, 64 runs (172 atoms): 2,566 to 5,999 s each on 4 vCPUs (AMD EPYC, Intel Xeon).", "r²SCAN relaxation, 128 runs (172 atoms): 135 to 1,030 s each on 16 vCPUs (AMD EPYC, Intel Xeon).", "HSE06 single point, 4 runs (172 atoms): 442 to 1,088 s each on 16 vCPUs (AMD EPYC, Intel Xeon)."]}